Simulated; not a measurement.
{"formula": "Bi2NiCrO6", "space_group": "P2_1/c", "property": "electric field gradients and quadrupole couplings", "method": {"name": "r²SCAN+U (U = 2.4 eV on Ni and 1 eV on Cr)", "program": "our DFT code", "known_error": "In our tests on 74 crystals, none a known magnet or with a U, 83 quadrupole couplings lay typically 10% from the measured ones, but small ones can be far off, and in four salts with nearly degenerate d orbitals Fe's Mössbauer splittings were mostly 1.6 to 3 times too large."}, "notes": ["The gradients are for atoms at rest. Vzz is the tensor's principal value of largest size. A coupling is the size of eQVzz/h, for the isotope's tabulated quadrupole moment Q (Stone, IAEA, INDC(NDS)-0833, 2021, and for Bi arXiv:2503.19488). A site's number counts its element's sites in the structure's order. The gradients are calculated with harder PAW data than usual, which can change the gradients at elements other than Bi by about a tenth.", "Spin–orbit coupling is left out, which can move the gradients at and beside Bi. In our tests it moved some heavy elements' by next to nothing, and Bi's in Bi₂Se₃ by over half.", "The gradient at Ni is less sure than the known error says. In our repeats of gradients over 0.3 × 10²¹ V/m² that passed our other checks, our DFT code's and VASP's sizes differed by over a quarter at 17 of 48 sites of Ni and 12 of 44 of Ir, against 4% of all others.", "The gradients are those of the magnetic state, whose order, uneven filling of the orbitals or slight distortion can give a site a gradient or an asymmetry that the structure's symmetry forbids. Where it makes a site's atoms differ, the largest is given. An NQR line leaves out the hyperfine field of that order, which would split it.", "The remaining notes are on the crystal's structure and ground state.", "r²SCAN+U can choose the wrong magnetic order, or give one to a crystal that really has none."], "caution": "Some of these results are doubtful; see the notes after them.", "values": {"sites": {"Bi": {"Vzz_1e21_V_per_m2": -14.5, "asymmetry": 0.41, "Vzz_axis": "at 50° to its shortest bond (to O)", "isotope": "209Bi", "quadrupole_coupling_size_MHz": 148, "highest_NQR_line_MHz": 24.3}, "Ni": {"Vzz_1e21_V_per_m2": -0.96, "asymmetry": 0.15, "isotope": "61Ni", "quadrupole_coupling_size_MHz": 3.77, "highest_NQR_line_MHz": 1.89}, "Cr": {"Vzz_1e21_V_per_m2": -0.65, "asymmetry": 0.74, "isotope": "53Cr", "quadrupole_coupling_size_MHz": 2.36, "highest_NQR_line_MHz": 1.29}, "O1": {"Vzz_1e21_V_per_m2": -1.89, "asymmetry": 0.95, "isotope": "17O", "quadrupole_coupling_size_MHz": 1.17, "highest_NQR_line_MHz": 0.312}, "O2": {"Vzz_1e21_V_per_m2": 1.84, "asymmetry": 0.91, "isotope": "17O", "quadrupole_coupling_size_MHz": 1.14, "highest_NQR_line_MHz": 0.305}, "O3": {"Vzz_1e21_V_per_m2": -3.68, "asymmetry": 0.37, "isotope": "17O", "quadrupole_coupling_size_MHz": 2.28, "highest_NQR_line_MHz": 0.666}}}, "structure": {"cell": {"a": 5.369, "b": 5.625, "c": 9.36, "beta": 124.59}, "sites": [["Bi", "4e", 0.2382, 0.054, 0.7482], ["Ni", "2a", 0, 0, 0], ["Cr", "2d", 0.5, 0, 0.5], ["O", "4e", 0.1545, 0.1881, 0.4543], ["O", "4e", 0.2658, 0.7078, 0.45], ["O", "4e", 0.357, 0.0341, 0.2564]], "relaxed_in": "r²SCAN+U (U = 2.4 eV on Ni and 1 eV on Cr)", "starting_structure": "a calculated one from the Alexandria database"}, "ground_state": {"method": "r²SCAN+U", "program": "our DFT code", "energy_above_hull_meV_per_atom": 53, "magnetic_order": "ferromagnetic"}, "notes_on_the_results": {"notes": ["By Löwdin's projections, Bi's p orbital along the axis of Vzz holds 0.55 electrons, and the two across it 0.53 each on average. These counts move charge from anions to cations, so they compare only between sites with like neighbours, and to about 0.03 electron. In our tests an imbalance of under 0.2 electron followed the gradient poorly.", "At Ni, Cr, O1, O2 and O3, a coarser mesh of k-points may change the gradient by up to a quarter, or by 0.04 × 10²¹ V/m² where it is small.", "Where the asymmetry is near 1, Vzz's sign and axis say little.", "The remaining notes are on the crystal's structure and ground state.", "The electrons with a U may settle in several states, and this is the lowest that a search found in this cell.", "The crystal comes out as a metal with its U, which suits insulators: a U favours moments, and an order of charges or orbitals that would open a gap can be missed."]}, "run_times": {"this_property": ["Our DFT code, r²SCAN+U single point with electric field gradients, 2 runs (20 atoms, spin-polarised, 800 eV cutoff): 3.3 min (378 k-points) and 13 min (768 k-points) on 16 vCPUs (Intel Xeon).", "Our DFT code, r²SCAN+U single point (20 atoms, 392 k-points, spin-polarised): 2.3 min on 16 vCPUs (Intel Xeon).", "Together these used 5.0 vCPU-hours."]}}